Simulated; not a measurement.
{"series": "W(110) | about 28 O atoms per nm² | another conductor", "what_changes": "that conductor, and with it the match of the lattices", "about": "These values are gathered from the members' own records, and the series may have further members that aren't given here. A pair of members is compared in the methods that have both. The methods disagree on it if two put it in opposite orders, each by more than any stated margin, and it's otherwise too close to tell if one is within that margin. Signs are counted likewise. A percentage is null where the mean size is within the margin. Agreement between methods doesn't show that they're right.", "quantities": [{"quantity": "the specific resistance at 300 K, in fΩ m²", "methods_and_checks": ["Landauer transmission at zero bias between perfect leads, by plane-wave DFT, with every method on one structure. The value is 1/G − (1/G₁ + 1/G₂)/2, where G₁ and G₂ are the ballistic conductances of the two leads alone. A join with foreign atoms is in the lowest form that was found with the conductors' faces free to rearrange, and not as a process would leave it. Leads of one conductor are aligned or twinned, so their clean join has no ordinary grain boundary and little or no resistance, whereas two conductors' has its own. Its values can differ twofold between nearly tied forms, or between repeats. This method missed its lab check. On sharp joins of 27 pairs of elemental metals, the main method differed from the resistances measured in cold, mostly sputtered multilayers by a factor of 1.8 on average, with 16 too high, and several off by over threefold. A magnet counted by a quarter of the sum of its two spins' resistances. Without the 4 pairs that mix most in those samples the mean factor was 1.6. Where two pairs' measurements differ by over 75%, it ordered them rightly 83% of the time. Through a layer of h-BN it was many orders of magnitude under the one measurement, whose transferred sheet may not have been in clean contact. We found no usable measurement for a conducting liner, a residue or a compound's join."], "members": [{"member": "Mo(110)", "note": "It has 28.3 per nm². 8:8 cells of Mo:W, with their closest rows 0° apart and strains of up to 0.3%. From the bottom up, the repeat's layers of atoms around the O are 8 Mo / 8 Mo / 8 O / 2 Mo / 8 O / 8 W / 8 W, with 2.2, 1.2, 1.6, 1.7, 1.3 and 2.2 Å between their mean heights. The plane there that the fewest bonds between the leads' atoms cross has 1% as many as in the lower crystal, counting a bond as fading from 2.82 to 3.15 Å. r²SCAN's resistance is with spin, and with moments of up to 1.0 μB at or near the join. Without spin the same structure has 16.2 fΩ m² (55% less). PBEsol kept moments too, so the value without spin needn't be the truer one. In PBEsol and LDA: some or all of the moments that the run started with faded. The largest moment between the leads is 1.0 μB in r²SCAN, 0.5 μB in PBEsol and 0.0 μB in LDA. Other forms, in r²SCAN: 40 (0.00 J/m² higher) and 114 (0.00 J/m² higher, and with no moments).", "r²SCAN": 35.6, "PBEsol": 14.8, "LDA": 12.6}, {"member": "W(110)", "note": "It has 28.2 per nm². From the bottom up, the repeat's layers of atoms around the O are 8 W / 8 W / 8 O / 8 O / 8 W / 8 W, with 2.2, 1.2, 2.7, 1.2 and 2.2 Å between their mean heights. One plane there is crossed by no bond of under 3.16 Å between the leads' atoms.", "r²SCAN": 112.0, "PBEsol": 97.2, "LAK": 106.0, "PBEsol+SOC": 100.0}], "agreement": {"margin": 0.02, "all methods": {"on_each_member's_sign": {"agree": 2, "disagree": 0}, "on_each_pair's_order": {"agree": 1, "disagree": 0}}, "PBEsol against r²SCAN": {"on_each_member's_sign": {"agree": 2, "disagree": 0}, "on_each_pair's_order": {"agree": 1, "disagree": 0}, "mean_difference": -17.8, "mean_absolute_difference_as_percent_of_the_mean_size": 24.1, "mean_absolute_difference_in_changes_between_members_as_percent_of_their_mean_size": 7.9}}}, {"quantity": "the least work of separation that was found, with the foreign atoms free to take either face, in J/m²", "methods_and_checks": ["Plane-wave DFT, at 0 K, with the other methods as single points. A join with foreign atoms is in the lowest form that was found with the conductors' faces free to rearrange, and not as a process would leave it. Leads of one conductor are aligned or twinned, so their clean join has no ordinary grain boundary and little or no resistance, whereas two conductors' has its own. Its values can differ twofold between nearly tied forms, or between repeats. The work of separation is the least that was found for a cut at the join, with the foreign atoms free to take any place on either face, so a fast crack may need more. The leads' atoms only relax after each such move, though that can rebuild a face. None comes from or goes to the bulk on parting, so the faces keep any vacancies of the join. Works of adhesion missed our lab check, on 12 similar pairs, nearly all with Cu. Clean cells at 0 K differed from the measurements, most of which were made hot, by 99% of their size on average (10 too high)."], "members": [{"member": "Mo(110)", "note": "It has 28.3 per nm². 8:8 cells of Mo:W, with their closest rows 0° apart and strains of up to 0.3%. From the bottom up, the repeat's layers of atoms around the O are 8 Mo / 8 Mo / 8 O / 2 Mo / 8 O / 8 W / 8 W, with 2.2, 1.2, 1.6, 1.7, 1.3 and 2.2 Å between their mean heights. The plane there that the fewest bonds between the leads' atoms cross has 1% as many as in the lower crystal, counting a bond as fading from 2.82 to 3.15 Å. On parting, 2 Mo of the leads moved by over 1 Å (up to 1.8), and the work includes whatever that rebuilding gains.", "r²SCAN": 0.88, "PBEsol": 0.68, "RPBE": 0.25}, {"member": "W(110)", "note": "It has 28.2 per nm². From the bottom up, the repeat's layers of atoms around the O are 8 W / 8 W / 8 O / 8 O / 8 W / 8 W, with 2.2, 1.2, 2.7, 1.2 and 2.2 Å between their mean heights. One plane there is crossed by no bond of under 3.16 Å between the leads' atoms. A small or negative work, as in r²SCAN, PBEsol and RPBE, is unsure, since these methods have no long-range dispersion and only r²SCAN relaxed the gap. A negative one can mean that the rearranged halves lie lower, or that the faces repel at that gap in that method.", "r²SCAN": 0.09, "PBEsol": 0.0, "RPBE": -0.12}], "agreement": {"margin": 0.05, "all methods": {"on_each_member's_sign": {"agree": 1, "disagree": 1}, "on_each_pair's_order": {"agree": 1, "disagree": 0}}, "PBEsol against r²SCAN": {"on_each_member's_sign": {"agree": 1, "disagree": 0, "too_close_to_tell": 1}, "on_each_pair's_order": {"agree": 1, "disagree": 0}, "mean_difference": -0.145, "mean_absolute_difference_as_percent_of_the_mean_size": 29.9, "mean_absolute_difference_in_changes_between_members_as_percent_of_their_mean_size": 13.9}, "RPBE against r²SCAN": {"on_each_member's_sign": {"agree": 1, "disagree": 1}, "on_each_pair's_order": {"agree": 1, "disagree": 0}, "mean_difference": -0.42, "mean_absolute_difference_as_percent_of_the_mean_size": 86.6, "mean_absolute_difference_in_changes_between_members_as_percent_of_their_mean_size": 53.2}}}]}